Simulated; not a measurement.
{"formula": "PdCuAu14", "space_group": "P4/mmm", "property": "relaxed structure and formation energy", "method": {"name": "r²SCAN", "program": "dft", "known_error": "On alloys and other crystals with few anions or none in our tests, it missed measured formation enthalpies by 0.05 eV per atom and volumes by 1.5% on average. Its competing phases and elements may have used any of our builds. Put on one zero, their energies agreed within 0.13 meV per atom in nine of ten, but about one magnetic run in fifty ended in another state."}, "notes": ["A learned potential took the relaxation's first steps, and DFT finished it. No distortion of lower symmetry was looked for, except any that an order of spins or orbitals brings, so the crystal may be unstable against one.", "The values with spin–orbit coupling rest on a further run, with no atom moved. All the others leave it out.", "The hull is built from a list of measured and predicted phases of these elements, in the same method. Most of those were relaxed by a learned potential and then loosely by DFT, which in a few left the potential's cell as it was.", "In our tests the cohesive energies of 22 transition metals missed by 0.4 eV per atom on average, and a compound carries its elements' errors in proportion.", "The states at the Fermi level are averaged over about 0.1 eV.", "A label such as Au1 counts that element's sites, in the structure's order.", "The formation energy is relative to fcc Pd (ferromagnetic in r²SCAN, unlike the real metal; the moments lower that metal by about 10 meV per Pd atom), fcc Cu and fcc Au.", "Our list of phases has no other structure of this formula, so none was compared."], "values": {"formation_energy_eV_per_atom": -0.027, "energy_above_hull_meV_per_atom": 6, "cohesive_energy_eV_per_atom": 3.52, "band_gap_eV": 0.0, "states_at_fermi_level_per_eV_per_atom": 0.28, "unenhanced_sommerfeld_coefficient_mJ_per_K2_per_mol_of_atoms": 0.65, "density_g_per_cm3": 17.83, "volume_Å3_per_atom": 17.04, "magnetic_order": "none", "formation_energy_with_spin_orbit_eV_per_atom": -0.03, "band_gap_with_spin_orbit_eV": 0.0, "states_at_fermi_level_with_spin_orbit_per_eV_per_atom": 0.28, "dimensions_of_bonding": 3, "is_polar": false, "nearest_neighbours_Å": {"Cu–Au": 2.84, "Au–Au": 2.85, "Pd–Au": 2.86}, "neighbours": {"Pd": "12 Au (8 at 2.86 and 4 at 2.89 Å) [cuboctahedron]", "Cu": "12 Au (8 at 2.84 and 4 at 2.89 Å) [cuboctahedron]", "Au1, Au2 and Au3": "12 Au at 2.89 to 2.94 Å [cuboctahedron]", "Au4": "8 Au at 2.85 Å, 2 Pd at 2.89 Å and 2 Cu at 2.89 Å [cuboctahedron]", "Au5": "1 Cu at 2.84 Å, 10 Au at 2.85 to 2.94 Å and 1 Pd at 2.86 Å [cuboctahedron]"}, "lowest_mixture_of_other_formulas": [{"formula": "PdAu8", "space_group": "I4/mmm", "share_of_atoms": 0.562, "formation_energy_eV_per_atom": -0.044, "structure_is_from": "OQMD"}, {"formula": "Au", "share_of_atoms": 0.25}, {"formula": "CuAu2", "space_group": "I4/mmm", "share_of_atoms": 0.188, "formation_energy_eV_per_atom": -0.046, "structure_is_from": "Alexandria"}], "energy_above_that_mixture_meV_per_atom": 6}, "structure": {"cell": {"a": 5.772, "c": 8.183}, "sites": [["Pd", "1a", 0, 0, 0], ["Cu", "1c", 0.5, 0.5, 0], ["Au", "1b", 0, 0, 0.5], ["Au", "1d", 0.5, 0.5, 0.5], ["Au", "2e", 0, 0.5, 0.5], ["Au", "2f", 0, 0.5, 0], ["Au", "8r", 0.2521, 0.2521, 0.2427]], "relaxed_in": "r²SCAN", "before_relaxation": {"source": "a calculated one from the Alexandria database", "space_group": "P4/mmm", "cell": {"a": 5.754, "c": 8.526}, "sites": [["Pd", "1a", 0, 0, 0], ["Cu", "1c", 0.5, 0.5, 0], ["Au", "1b", 0, 0, 0.5], ["Au", "1d", 0.5, 0.5, 0.5], ["Au", "2e", 0, 0.5, 0.5], ["Au", "2f", 0, 0.5, 0], ["Au", "8r", 0.2515, 0.2515, 0.2429]]}}, "notes_on_the_results": {"notes": ["The relaxed crystal is itself among the listed phases, one from Alexandria.", "No lower state came from starting with parallel spins."]}, "run_times": {"relaxation_and_ground_state": ["The learned potential PET-MAD, first guess at the structure, which DFT may not use (16 atoms): 11 s on 4 vCPUs (AMD EPYC).", "r²SCAN single point, 4 runs (16 atoms): from 15 s (108 k-points, light settings) to 24 s (36 k-points, spin-polarised) on 4 vCPUs (AMD EPYC), summing to 75 s.", "r²SCAN single point (16 atoms, 768 k-points): 11 s on 16 vCPUs (AMD EPYC).", "r²SCAN relaxation (16 atoms, 150 k-points, 6 steps): 22 s on 16 vCPUs (Intel Xeon).", "r²SCAN single point with band energies (16 atoms, 245 k-points, bands at 90 k-points): 20 s on 16 vCPUs (AMD EPYC).", "r²SCAN single point with density of states (16 atoms, 64 k-points, 512-point k-mesh for the density of states): 12 s on 16 vCPUs (AMD EPYC).", "r²SCAN+SOC single point with density of states (16 atoms, 64 k-points, 512-point k-mesh for the density of states): 23 s on 16 vCPUs (AMD EPYC).", "Together these used 29 vCPU-minutes."]}}